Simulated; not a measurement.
{"formula": "YCo2Ni", "space_group": "R-3m", "property": "magnetocrystalline anisotropy and orbital moments", "method": {"name": "r²SCAN with spin–orbit coupling, in the projected form, by second variation, summed by tetrahedra, without the spins' canting", "program": "dft", "known_error": "On 20 ferromagnetic metals in our tests, given their measured structures and orders, it had the measured easy direction for 16 and the anisotropy constant within a factor of two for 10, but another order can reverse its sign. r²SCAN has no unique form for spins that can tilt. On 60 random magnets with small cells, in the DFT code but with smearing, older PAW data and coarser k-meshes, the spin–orbit part in its multicollinear form, which we trust less, differed from the projected form's by a median of 21%, and had the other sign for 6."}, "notes": ["The anisotropy is for 0 K, and includes the dipolar energy. We haven't tested the orbital moments against measurements.", "An element's sites are numbered as they come in the structure.", "The remaining notes are on the crystal's structure and ground state.", "r²SCAN puts the magnetic metals Cr, Fe and Co too low in energy beside many of their compounds, so one that has been made can seem unstable, most of all where that element is among its competing phases.", "r²SCAN can give a metal moments that are too large, or that the real one lacks, and can choose the wrong order."], "values": {"anisotropy_constant_MJ_per_m3": 1.42, "anisotropy_energy_meV_per_magnetic_atom": 0.26, "easy_axis": "c", "direction_is_clear_of_the_k_point_error": true, "orbital_moments_μB": {"spins along c": {"Y2": -0.007, "Co": 0.082, "Ni2": 0.004}, "spins along a": {"Y2": -0.005, "Co": 0.067, "Ni2": 0.007}}}, "structure": {"cell": {"a": 4.881, "c": 25.151}, "sites": [["Y", "3a", 0, 0, 0], ["Y", "6c", 0, 0, 0.1393], ["Co", "18h", 0.1667, 0.8333, 0.2531], ["Ni", "3b", 0, 0, 0.5], ["Ni", "6c", 0, 0, 0.3332]], "relaxed_in": "r²SCAN", "starting_structure": "a calculated one from the Open Quantum Materials Database"}, "ground_state": {"method": "r²SCAN", "program": "dft", "energy_above_hull_meV_per_atom": 32, "magnetic_order": "antiferromagnetic"}, "notes_on_the_results": {"notes": ["In the calculated order, spins are parallel out to 2.44 Å, and opposed in all of the Co–Co pairs at 4.04 Å and in none at 4.23 Å. The real crystal's pattern can be another.", "Spin–orbit coupling is added to the collinear state by second variation. In r²SCAN the spin moments within atomic spheres are Y2 ±0.15, Co ±1.66, Ni2 ±0.07 μB.", "The easy axis is c. Spins at right angles to it, along a, cost 0.255 meV per magnetic atom more, so K = 1.42 MJ/m³, to within about 0.07 from the k-points and how they are summed.", "In meV per magnetic atom, the energy along a less that along c is made of +0.290 from spin–orbit coupling in second variation with smearing, +0.011 from removing the smearing and −0.045 from the dipolar fields between the atoms (without a sample's shape). Half the change in each element's spin–orbit energy is Y +0.022, Co +0.221, Ni +0.042. That splits what two elements cause together equally between them, and would add up to the first part if second order were exact.", "Orbital moments are means over a site's atoms, projected on orthogonalised (Löwdin) atomic orbitals, in second variation, and positive where parallel to the atom's spin.", "The dipolar part is summed over the spin density of the run without spin–orbit coupling. It leaves out each atom's field on itself, taking an atom to be all the points that lie nearest to it.", "In its projected form, r²SCAN sees the spin density only along the direction that is being tested, so a tilt of the spins away from that direction has no exchange field. Symmetry lets the spins cant when they lie along some of these directions. The projected form leaves out the energy of that canting, which can exceed the whole anisotropy, and reverse its sign.", "The finest k-mesh has 2,048 points. The directions' energies are summed on it by tetrahedra, which have no smearing but converge more slowly with the k-mesh. The density, the spin and orbital moments and the elements' shares have a Gaussian smearing of 0.1 eV. The PAW data and the cutoff, of 561 eV, are the defaults of the DFT code."]}, "run_times": {"this_property": ["r²SCAN single point (12 atoms, 256 k-points, spin-polarised): 67 s on 4 vCPUs (Intel Xeon).", "NumPy and SciPy, dipolar sum over the spin density: 9 s on 4 vCPUs (Intel Xeon).", "r²SCAN single point with force-theorem magnetic anisotropy, continued from the converged state (12 atoms, 256 k-points, 2,048-point k-mesh for the non-self-consistent bands, spin-polarised): 11 min on 4 vCPUs (Intel Xeon).", "Together these used 48 vCPU-minutes."]}}